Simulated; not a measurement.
{"formula": "K2Co(H2P2O7)2·2H2O", "space_group": "P-1", "property": "electronic permittivity and Born charges", "method": {"name": "HSE06 perturbation theory, with the ions held, on the structure from r²SCAN+U (U = 2.3 eV on Co), in its magnetic order", "program": "dft", "known_error": "In our tests of HSE06 on 15 magnetic insulators, beside four in which it gave no value or didn't finish, the electronic permittivity was typically 6% from the measured one, and no crystal's mean error was much over 10%, except in two compounds of Eu, whose values were 20 and 51% too high, but no tested crystal was molecular or hydrogen-bonded."}, "notes": ["The indices and the reflectance, at normal incidence, hold well below the gap and above the vibrations, and the polarisability is by Clausius and Mossotti's relation. A single permittivity is a mean over directions, and the single index and the reflectance follow from the mean electronic permittivity. The principal indices are listed lowest first, and the birefringence is their spread.", "Tensors have x along a and y in the plane of a and b, and a Born tensor is that of the atom at its site's listed position, with a row for each direction of the field. An element's sites are numbered in the structure's order.", "The structure's stability wasn't tested in HSE06.", "The remaining notes are on the crystal's structure and ground state.", "In our tests on oxides, the gap in r²SCAN with a U missed measured ones by 0.5 eV on average, and was about as often too wide as too narrow.", "r²SCAN+U can choose the wrong magnetic order, or give one to a crystal that really has none."], "caution": "The crystal's structure or ground state is in some doubt; see the notes after the results.", "structure": {"cell": {"a": 6.84, "b": 7.387, "c": 7.556, "alpha": 80.02, "beta": 72.37, "gamma": 82.78}, "sites": [["K", "2i", 0.3881, 0.7586, 0.2001], ["Co", "1a", 0, 0, 0], ["H", "2i", 0.1272, 0.1761, 0.6424], ["H", "2i", 0.1124, 0.3143, 0.7838], ["H", "2i", 0.2501, 0.4513, 0.0308], ["H", "2i", 0.4477, 0.2267, 0.4277], ["P", "2i", 0.1786, 0.2226, 0.2558], ["P", "2i", 0.2499, 0.6863, 0.74], ["O", "2i", 0.0496, 0.2086, 0.7668], ["O", "2i", 0.063, 0.7345, 0.6469], ["O", "2i", 0.2075, 0.1024, 0.1071], ["O", "2i", 0.2424, 0.8215, 0.8694], ["O", "2i", 0.2411, 0.487, 0.8308], ["O", "2i", 0.2655, 0.1447, 0.4157], ["O", "2i", 0.2669, 0.4141, 0.1631], ["O", "2i", 0.4345, 0.7092, 0.5585]], "relaxed_in": "r²SCAN+U (U = 2.3 eV on Co)", "starting_structure": "a measured one from the Crystallography Open Database"}, "values": {"electronic_permittivity": 2.27, "refractive_index": 1.51, "principal_refractive_indices": [1.491, 1.499, 1.527], "birefringence": 0.036, "reflectance_below_the_gap": 0.041, "electronic_polarisability_Å3_per_formula_unit": 25.3, "electronic_permittivity_tensor": [[2.29, 0.03, 0.04], [0.03, 2.24, 0.01], [0.04, 0.01, 2.27]], "born_charges_e": [{"site": "K", "mean": 1.23, "tensor": [[1.25, -0.08, 0.03], [-0.09, 1.23, 0.03], [0.05, 0.02, 1.2]]}, {"site": "Co", "mean": 2.18, "tensor": [[1.91, 0.09, 0.06], [0.06, 2.47, 0.23], [0.09, 0.17, 2.16]]}, {"site": "H1", "mean": 0.64, "tensor": [[0.31, -0.03, 0], [-0.04, 0.36, 0.16], [-0.13, 0.31, 1.25]]}, {"site": "H2", "mean": 0.6, "tensor": [[0.55, 0.31, 0.1], [0.4, 0.93, 0.17], [0.09, 0.11, 0.31]]}, {"site": "H3", "mean": 0.8, "tensor": [[0.41, -0.06, 0.3], [-0.22, 0.42, -0.65], [0.42, -0.19, 1.57]]}, {"site": "H4", "mean": 0.91, "tensor": [[1.93, 0.72, 0.1], [0.39, 0.48, 0.03], [-0.01, -0.02, 0.32]]}, {"site": "P1", "mean": 3.3, "tensor": [[3.63, -0.09, 0.22], [0.08, 3.07, 0.17], [0.33, -0.27, 3.19]]}, {"site": "P2", "mean": 3.35, "tensor": [[3.53, -0.2, -0.18], [-0.02, 3.48, -0.16], [-0.17, -0.12, 3.04]]}, {"site": "O1", "mean": -1.12, "tensor": [[-0.8, -0.14, -0.07], [-0.14, -1.19, 0.01], [-0.01, -0.05, -1.37]]}, {"site": "O2", "mean": -1.65, "tensor": [[-2.85, 0.49, -0.03], [0.42, -1.0, -0.04], [-0.07, 0.01, -1.1]]}, {"site": "O3", "mean": -1.48, "tensor": [[-1.36, -0.24, -0.28], [-0.31, -1.64, -0.55], [-0.3, -0.4, -1.43]]}, {"site": "O4", "mean": -1.48, "tensor": [[-1.21, 0.05, 0.01], [0.06, -1.82, -0.57], [0, -0.55, -1.4]]}, {"site": "O5", "mean": -1.62, "tensor": [[-1.17, -0.01, -0.16], [-0.11, -2.09, 0.58], [-0.15, 0.38, -1.61]]}, {"site": "O6", "mean": -1.64, "tensor": [[-2.01, -0.13, -0.62], [-0.09, -1.0, 0.01], [-0.39, 0.11, -1.9]]}, {"site": "O7", "mean": -1.43, "tensor": [[-1.08, -0.28, -0.04], [-0.15, -1.54, 0.66], [-0.12, 0.55, -1.66]]}, {"site": "O8", "mean": -1.49, "tensor": [[-2.05, -0.37, 0.58], [-0.21, -0.92, 0.01], [0.43, 0.03, -1.51]]}]}, "ground_state": {"method": "r²SCAN+U", "program": "dft", "energy_above_hull_meV_per_atom": 0, "magnetic_order": "ferromagnetic", "kind_of_order_is_decided_in_this_method": false}, "notes_on_the_results": {"notes": ["The remaining notes are on the crystal's structure and ground state.", "The magnetic order is undecided, since the lowest states are too close to rank with confidence."]}, "run_times": {"this_property": ["HSE06 single point (31 atoms, 8 k-points, spin-polarised): 58 s on 16 vCPUs (Intel Xeon).", "HSE06 DFPT permittivity and Born charges with their ground state (31 atoms, 8 k-points, further k-points of its own for the field's response, spin-polarised): 4.7 min on 32 vCPUs (Intel Xeon).", "Together these used 2.8 vCPU-hours."]}}